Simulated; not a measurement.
{"formula": "Na2TlSbBr6", "space_group": "R3", "property": "spin–orbit splittings at the band edges", "method": {"name": "r²SCAN with spin–orbit coupling", "program": "dft", "known_error": "In our tests on 11 semiconductors with no atom heavier than tellurium, r²SCAN's split-off energies were typically 5% under the measured ones (in Carrier and Wei, arXiv:cond-mat/0403409), while its gaps are usually too narrow, and its spin splittings have had only one test against measurement (Sakano et al., arXiv:1205.3005)."}, "notes": ["The bands, and so the gap, were made self-consistent with spin–orbit coupling, with no atom moved.", "Coordinates of k are in the reciprocal axes of the conventional cell.", "The remaining notes are on the crystal's structure and ground state.", "Without spin–orbit coupling, the gap in r²SCAN+rVV10 of a halide of Tl or Pb is typically about 10% too narrow.", "With spin–orbit coupling a gap in r²SCAN+rVV10 is usually too narrow, so it needn't be nearer the real one than the gap without."], "values": {"r²SCAN_gap_without_the_coupling_eV": 2.84, "r²SCAN_gap_with_the_coupling_eV": 2.46, "valence_top_at": "near k = (0.02, 0, 0.02)", "conduction_bottom_at": "near k = (0.12, −0.04, 0.04)", "valence_spin_splitting_meV": 9, "valence_spin_splitting_coefficient_α_eV_Å": 0.22, "conduction_spin_splitting_meV": 130, "conduction_spin_splitting_coefficient_α_eV_Å": 0.66}, "structure": {"cell": {"a": 7.452, "c": 20.242}, "sites": [["Na", "3a", 0, 0, 0], ["Na", "3a", 0, 0, 0.4799], ["Tl", "3a", 0, 0, 0.1918], ["Sb", "3a", 0, 0, 0.672], ["Br", "9b", 0.0012, 0.3439, 0.4134], ["Br", "9b", 0.0198, 0.6112, 0.2523]], "relaxed_in": "r²SCAN+rVV10", "starting_structure": "a calculated one from the Alexandria database"}, "ground_state": {"method": "r²SCAN+rVV10", "program": "dft", "energy_above_hull_meV_per_atom": 38, "magnetic_order": "none"}, "notes_on_the_results": {"notes": ["Without the coupling, neither edge is a threefold level that lies clear of the other bands, so no split-off energy is given.", "Spins at the valence edge: the band's two branches lie 8.7 meV apart. The edge lies 0.021 Å⁻¹ from Γ, where time reversal makes them meet, and 2.3 meV higher than the band there. Near Γ they part by 2αk, with a linear coefficient α of 0.22 eV Å across [0 0 1] and next to nothing along it. The spins mix Rashba's pattern with a radial one. Their component along any one axis makes up at most 50% of their squared length, with each direction of k weighted by its splitting squared. Rashba's pattern makes up 85% of the spins' squared length, with the same weights.", "Spins at the conduction edge: the band's two branches lie 125 meV apart. The edge lies 0.108 Å⁻¹ from Γ, where time reversal makes them meet, and 35 meV lower than the band there. Near Γ they part by 2αk, with a linear coefficient α of 0.66 eV Å across [0 0 1] and 0.47 along it. The spins point towards the point or away from it, in a radial pattern. Their component along any one axis makes up at most 84% of their squared length, with each direction of k weighted by its splitting squared. But the spin–orbit field that splits the branches keeps less to one axis than the spins do, since they follow it more fully along some axes than along others. The field's share, which is the largest α² over the sum of α² along α's three principal axes, is 40%, and counts as the overall share. Rashba's pattern makes up 6% of the spins' squared length, with the same weights."]}, "run_times": {"this_property": ["r²SCAN single point, 2 runs (10 atoms): 6 s (3×3×3 k-mesh) and 15 s (5×5×5 k-mesh) on 4 vCPUs (Intel Xeon).", "r²SCAN single point with band energies, 3 runs (10 atoms, 3×3×3 k-mesh): from 14 s (bands at 15 k-points) to 32 s (bands at 51 k-points) on 4 vCPUs (Intel Xeon), summing to 62 s.", "r²SCAN+SOC single point with band energies (10 atoms, 3×3×3 k-mesh, with a search for the band edges over many further k-points): 27 s on 16 vCPUs (Intel Xeon).", "Together these used 13 vCPU-minutes."]}}